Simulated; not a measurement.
{"title": "Sb in place of As, by its depth in GaAs(001)-c(4×4)α", "sort": "surface segregation", "process": "epitaxy on GaAs from the vapour, or its doping, pretreatment or contamination", "equation": "Sb (deep) + As (shallow) → Sb (shallow) + As (deep)", "surface": "GaAs(001)-c(4×4)α: blocks of three Ga–As dimers on a whole layer of As. It is clean.", "series": [{"series": "surface segregation, as the face changes (dopant: Sb; its sublattice: anion sites; crystal: GaAs; cover: none)", "what_changes": "the face", "here": "(001)-c(4×4)α"}, {"series": "surface segregation, as the dopant changes (its sublattice: anion sites; crystal: GaAs; face: (001)-c(4×4)α; cover: none)", "what_changes": "the dopant", "here": "Sb"}], "method": {"slab": "The slab has 14 atomic layers, and was built at the bulk's r²SCAN+rVV10 lattice constants. Its lowest two layers are held, as is the underside's ending of H on three dangling bonds in four. The top's reconstruction and cover were chosen, and weren't tested against others. The dopant was relaxed from the lattice's sites. No other form, such as an interstitial, was searched for. For this record DFT relaxed all but the 28 held atoms of the slab's 122 (Ga₅₁SbAs₅₈H₁₂), in a periodic cell of 11.30 by 11.30 Å at 90° (1.28 nm²) that is 32.5 Å high.", "dft": "Plane-wave PAW DFT in our DFT code, with a cutoff of 510 eV (around which the plane waves fade out), a 2×2 mesh of k-points shifted from Γ by 0.5 and 0.5 of a step, Gaussian smearing of 0.02 eV and a dipole correction. Structures were converged on r²SCAN+rVV10's own forces, to 0.03 eV/Å unless a doubt says otherwise, by our optimiser, in which a learned potential only chooses the next point. Each energy is then a single point with a search for lower electronic states, magnetic ones included. The values in HSE06-D3(BJ), rev-vdW-DF2, RPBE and ωB97M-V are such single points on r²SCAN+rVV10's structures, and not those methods' own minima or saddles. RPBE has no dispersion term, so can put a state that dispersion binds, as it does a large adsorbed molecule, far too high.", "search": "Each slab was relaxed by DFT from the built lattice, with no search for rebuilt forms, so a lower form may exist."}, "known_errors": ["This sort of step missed our check against measurements. Against 6 measured segregation enthalpies on Si(001) and Ge(001), r²SCAN+rVV10 was off by 0.29 eV on average (53% of their mean size), and too low in 4. On the same structures the error was 0.30 eV (53%) in HSE06-D3(BJ), 0.26 eV (47%) in rev-vdW-DF2, 0.28 eV (51%) in RPBE. Of 9 differences over 0.3 eV between those cases, r²SCAN+rVV10 had the right sign in 8, and was off by 0.39 eV (72%) on average. The references are all one laboratory's, from growth that may not have reached equilibrium, and no compound was checked.", "On our structures, mostly of non-metals, VASP's single points repeated 133 of r²SCAN+rVV10's barriers to 0.008 eV on average (1% of their mean size), and 159 reaction energies to 0.012 eV (1%). A finer k-mesh moved such values by under 0.01 eV on average (under 1%), and by 0.17 eV at most.", "Segregation energies can depend more on the k-mesh than that average, where the dopant gives a carrier. A dopant can also give its carrier to the surface's own states, and its energy then needn't have levelled off by the deep reference's layer.", "Energies are electronic ones, extrapolated to no smearing, with no zero-point, thermal or entropy terms and no spin–orbit coupling. They hold for this slab and coverage, and the slab's size wasn't varied for this case."], "values": [{"quantity": "segregation energy to the top atomic layer", "definition": "The neutral slab's energy with the Sb atom there, less that with it in the eighth atomic layer, so it's negative where the shallower site is favoured. There is one Sb atom to 128 Å² of the face, so neither state is the dilute bulk's. Where a layer has several such sites, the lowest counts.", "eV": {"r²SCAN+rVV10": -0.72, "HSE06-D3(BJ)": -0.65, "rev-vdW-DF2": -0.67, "RPBE": -0.68}, "agreement": "The slab's 3 methods with dispersion agree on the sign, and span 0.07 eV, or 10% of r²SCAN+rVV10's value. RPBE, without dispersion, has the same sign as r²SCAN+rVV10."}, {"quantity": "segregation energy to the second atomic layer (a fourfold site)", "definition": "As for the value before, at this site.", "eV": {"r²SCAN+rVV10": -0.11, "HSE06-D3(BJ)": -0.07, "rev-vdW-DF2": -0.13, "RPBE": -0.12}, "agreement": "The slab's 3 methods with dispersion agree on the sign, and span 0.06 eV, or 55% of r²SCAN+rVV10's value. RPBE, without dispersion, has the same sign as r²SCAN+rVV10."}, {"quantity": "segregation energy to the second atomic layer (a fourfold site next to two anions)", "definition": "As for the value before, at this site.", "eV": {"r²SCAN+rVV10": -0.44, "HSE06-D3(BJ)": -0.4, "rev-vdW-DF2": -0.39, "RPBE": -0.42}, "agreement": "The slab's 3 methods with dispersion agree on the sign, and span 0.05 eV, or 11% of r²SCAN+rVV10's value. RPBE, without dispersion, has the same sign as r²SCAN+rVV10."}, {"quantity": "segregation energy to the second atomic layer (a threefold site)", "definition": "As for the value before, at this site.", "eV": {"r²SCAN+rVV10": -0.35, "HSE06-D3(BJ)": -0.32, "rev-vdW-DF2": -0.35, "RPBE": -0.33}, "agreement": "The slab's 3 methods with dispersion agree on the sign, and span 0.03 eV, or 9% of r²SCAN+rVV10's value. RPBE, without dispersion, has the same sign as r²SCAN+rVV10."}, {"quantity": "segregation energy to the second atomic layer (a threefold site next to one anion)", "definition": "As for the value before, at this site.", "eV": {"r²SCAN+rVV10": -0.51, "HSE06-D3(BJ)": -0.47, "rev-vdW-DF2": -0.47, "RPBE": -0.47}, "agreement": "The slab's 3 methods with dispersion agree on the sign, and span 0.04 eV, or 8% of r²SCAN+rVV10's value. RPBE, without dispersion, has the same sign as r²SCAN+rVV10."}, {"quantity": "segregation energy to the fourth atomic layer", "definition": "As for the value before, at this site.", "eV": {"r²SCAN+rVV10": -0.13, "HSE06-D3(BJ)": -0.12, "rev-vdW-DF2": -0.1, "RPBE": -0.1}, "agreement": "The slab's 3 methods with dispersion agree on the sign, and span 0.03 eV, or 23% of r²SCAN+rVV10's value. RPBE, without dispersion, has the same sign as r²SCAN+rVV10."}, {"quantity": "segregation energy to the sixth atomic layer", "definition": "As for the value before, at this site.", "eV": {"r²SCAN+rVV10": 0.01, "HSE06-D3(BJ)": 0.01, "rev-vdW-DF2": 0.0, "RPBE": 0.0}, "agreement": "The slab's 3 methods with dispersion span 0.01 eV."}], "states": {"about": "All of these are r²SCAN+rVV10's, unless a key names another method. An atom's number is its place in the cell, and a bonded neighbour is any atom within about 1.3 times the sum of the covalent radii, which at a saddle can be a mere contact. Bader's charges are left out where their basins were doubtful, and on a slab with covalent bonds between like atoms, where their signs can mislead. Löwdin's are on another scale, and are too positive by the electrons that their orbitals miss, as their mean shows. A slab's gap and edges are those of the whole thin slab at its k-points, surface states and underside included, so they aren't the material's own. Those points omit Γ, so they can overstate even the slab's gap, and serve only to compare states. The dipole is the whole cell's, and is positive where its positive end is on top.", "each": [{"state": "Sb in the top atomic layer", "formula": "Ga₅₁SbAs₅₈H₁₂", "forms_relaxed_by_dft": 2, "bonded_neighbours_Å": {"Sb6": "Ga4 2.66, As14 2.68, As12 2.68"}, "loewdin_charges_e": {"Sb6": 0.25, "mean of all atoms": 0.02}, "gap_eV": {"r²SCAN+rVV10": 1.21, "HSE06-D3(BJ)": 1.63}, "band_edges_from_the_vacuum_eV": {"r²SCAN+rVV10": {"highest_filled": -4.84, "lowest_empty": -3.64}, "HSE06-D3(BJ)": {"highest_filled": -5.03, "lowest_empty": -3.4}}, "dipole_e_Å": -0.09, "positions_Å": "Ga4 6.34 6.34 24.71; Sb6 8.15 8.15 25.44; As12 9.83 6.95 23.74; As14 6.95 9.83 23.74"}, {"state": "Sb in the second atomic layer (a fourfold site)", "formula": "Ga₅₁SbAs₅₈H₁₂", "forms_relaxed_by_dft": 1, "bonded_neighbours_Å": {"Sb10": "Ga4 2.56, Ga2 2.59, Ga18 2.70, Ga20 2.72"}, "loewdin_charges_e": {"Sb10": 0.17, "mean of all atoms": 0.02}, "gap_eV": {"r²SCAN+rVV10": 1.1, "HSE06-D3(BJ)": 1.53}, "band_edges_from_the_vacuum_eV": {"r²SCAN+rVV10": {"highest_filled": -4.91, "lowest_empty": -3.81}, "HSE06-D3(BJ)": {"highest_filled": -5.09, "lowest_empty": -3.56}}, "dipole_e_Å": -0.14, "positions_Å": "Ga2 9.40 3.45 24.73; Ga4 6.39 6.53 24.74; Sb10 6.95 4.09 24.21; Ga18 5.45 2.57 22.56; Ga20 8.37 5.53 22.38"}, {"state": "Sb in the second atomic layer (a fourfold site next to two anions)", "formula": "Ga₅₁SbAs₅₈H₁₂", "forms_relaxed_by_dft": 1, "bonded_neighbours_Å": {"Sb12": "Ga20 2.62, Ga21 2.69, As3 2.65, As6 2.68"}, "loewdin_charges_e": {"Sb12": 0.41, "mean of all atoms": 0.02}, "gap_eV": {"r²SCAN+rVV10": 1.22, "HSE06-D3(BJ)": 1.64}, "band_edges_from_the_vacuum_eV": {"r²SCAN+rVV10": {"highest_filled": -4.93, "lowest_empty": -3.72}, "HSE06-D3(BJ)": {"highest_filled": -5.12, "lowest_empty": -3.48}}, "dipole_e_Å": -0.15, "positions_Å": "As3 10.86 5.13 25.43; As6 7.93 8.15 25.39; Sb12 9.82 7.01 23.86; Ga20 8.34 5.50 22.30; Ga21 11.53 8.65 22.61"}, {"state": "Sb in the second atomic layer (a threefold site)", "formula": "Ga₅₁SbAs₅₈H₁₂", "forms_relaxed_by_dft": 1, "bonded_neighbours_Å": {"Sb8": "Ga2 2.57, Ga16 2.63, Ga17 2.69"}, "loewdin_charges_e": {"Sb8": 0.11, "mean of all atoms": 0.02}, "gap_eV": {"r²SCAN+rVV10": 1.18, "HSE06-D3(BJ)": 1.58}, "band_edges_from_the_vacuum_eV": {"r²SCAN+rVV10": {"highest_filled": -4.92, "lowest_empty": -3.74}, "HSE06-D3(BJ)": {"highest_filled": -5.07, "lowest_empty": -3.49}}, "dipole_e_Å": -0.15, "positions_Å": "Ga2 9.24 3.57 24.74; Sb8 10.13 1.18 24.42; Ga16 8.52 0.09 22.64; Ga17 11.35 2.77 22.63"}, {"state": "Sb in the second atomic layer (a threefold site next to one anion)", "formula": "Ga₅₁SbAs₅₈H₁₂", "forms_relaxed_by_dft": 1, "bonded_neighbours_Å": {"Sb7": "Ga18 2.62, Ga15 2.65, As1 2.69"}, "loewdin_charges_e": {"Sb7": 0.17, "mean of all atoms": 0.02}, "gap_eV": {"r²SCAN+rVV10": 1.14, "HSE06-D3(BJ)": 1.57}, "band_edges_from_the_vacuum_eV": {"r²SCAN+rVV10": {"highest_filled": -4.94, "lowest_empty": -3.8}, "HSE06-D3(BJ)": {"highest_filled": -5.13, "lowest_empty": -3.56}}, "dipole_e_Å": -0.16, "positions_Å": "As1 5.36 -0.68 25.40; Sb7 4.07 1.44 24.36; Ga15 2.69 0.02 22.61; Ga18 5.56 2.69 22.60"}, {"state": "Sb in the fourth atomic layer", "formula": "Ga₅₁SbAs₅₈H₁₂", "forms_relaxed_by_dft": 5, "bonded_neighbours_Å": {"Sb25": "Ga33 2.59, Ga19 2.61, Ga18 2.61, Ga36 2.61"}, "loewdin_charges_e": {"Sb25": 0.21, "mean of all atoms": 0.02}, "gap_eV": {"r²SCAN+rVV10": 1.23, "HSE06-D3(BJ)": 1.66}, "band_edges_from_the_vacuum_eV": {"r²SCAN+rVV10": {"highest_filled": -4.93, "lowest_empty": -3.7}, "HSE06-D3(BJ)": {"highest_filled": -5.11, "lowest_empty": -3.45}}, "dipole_e_Å": -0.15, "positions_Å": "Ga18 5.61 2.54 22.72; Ga19 2.54 5.61 22.72; Sb25 4.15 4.15 21.26; Ga33 2.71 2.71 19.66; Ga36 5.59 5.59 19.63"}, {"state": "Sb in the sixth atomic layer", "formula": "Ga₅₁SbAs₅₈H₁₂", "forms_relaxed_by_dft": 2, "bonded_neighbours_Å": {"Sb39": "Ga50 2.58, Ga33 2.59, Ga32 2.59, Ga47 2.59"}, "loewdin_charges_e": {"Sb39": 0.23, "mean of all atoms": 0.02}, "gap_eV": {"r²SCAN+rVV10": 1.16, "HSE06-D3(BJ)": 1.6}, "band_edges_from_the_vacuum_eV": {"r²SCAN+rVV10": {"highest_filled": -4.94, "lowest_empty": -3.77}, "HSE06-D3(BJ)": {"highest_filled": -5.12, "lowest_empty": -3.52}}, "dipole_e_Å": -0.16, "positions_Å": "Ga32 5.69 -0.11 19.82; Ga33 2.71 2.86 19.82; Sb39 4.20 1.38 18.32; Ga47 2.69 -0.13 16.85; Ga50 5.67 2.84 16.79"}, {"state": "Sb in the eighth atomic layer", "formula": "Ga₅₁SbAs₅₈H₁₂", "forms_relaxed_by_dft": 5, "bonded_neighbours_Å": {"Sb58": "Ga67 2.58, Ga66 2.59, Ga49 2.59, Ga52 2.59"}, "loewdin_charges_e": {"Sb58": 0.23, "mean of all atoms": 0.02}, "gap_eV": {"r²SCAN+rVV10": 1.16, "HSE06-D3(BJ)": 1.59}, "band_edges_from_the_vacuum_eV": {"r²SCAN+rVV10": {"highest_filled": -4.93, "lowest_empty": -3.77}, "HSE06-D3(BJ)": {"highest_filled": -5.11, "lowest_empty": -3.51}}, "dipole_e_Å": -0.16, "positions_Å": "Ga49 11.33 2.70 17.00; Ga52 8.33 5.68 17.02; Sb58 9.82 4.19 15.52; Ga66 8.36 2.70 14.00; Ga67 11.30 5.67 14.00"}]}, "run_times": ["r²SCAN+rVV10 relaxation in our DFT code, with the learned potential PET-MAD choosing the steps, 18 runs (122 atoms): 234 to 519 s each on 16 vCPUs (AMD EPYC, Intel Xeon).", "r²SCAN+rVV10 single point in our DFT code, with a search for lower electronic states, 18 runs (122 atoms): 327 to 1,082 s each on 16 vCPUs (AMD EPYC, Intel Xeon).", "rev-vdW-DF2 single point in our DFT code, with a search for lower electronic states, 8 runs (122 atoms): 250 to 736 s each on 16 vCPUs (AMD EPYC, Intel Xeon).", "RPBE single point in our DFT code, with a search for lower electronic states, 8 runs (122 atoms): 201 to 700 s each on 16 vCPUs (AMD EPYC, Intel Xeon).", "HSE06-D3(BJ) single point in our DFT code, with a search for lower electronic states, 8 runs (122 atoms): 36 to 53 s each on one H100.", "ωB97M-V single point in our DFT code, with a search for lower electronic states, 3 runs (122 atoms): 91 to 118 s each on one H100."]}